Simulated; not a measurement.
{"formula": "Nd2Ni12As7", "space_group": "P-6", "property": "Bader charges", "method": {"name": "r²SCAN, with Bader's analysis of the density", "program": "our DFT code", "known_error": "In our tests on ten compounds of lanthanides with 4f in the core, our DFT code's charge on the lanthanide was 0.03 to 0.08 e higher than VASP's, and no other element's differed by more."}, "notes": ["Sites are numbered by element in the order of the structure's list, and are given only where an element's atoms differ by 0.05 e or more.", "A Bader charge is not an oxidation state: in a salt it's usually smaller, and in an alloy it also counts how the atoms share the space.", "Our own script averages the atoms' charges, and gives any maximum of the density on a bond between two like atoms of a non-metal or metalloid to those atoms.", "Electrons between the atoms, as in an electride, count as an atom's unless the density has a maximum there.", "The remaining notes are on the crystal's structure and ground state.", "Nd is calculated as trivalent, with its 4f electrons held in the core, so their moment and levels are left out. Its PAW file is pslibrary's, regenerated with an added f projector that was set by agreement with VASP."], "structure": {"cell": {"a": 9.328, "c": 3.873}, "sites": [["Nd", "1a", 0, 0, 0], ["Nd", "1d", "1/3", "2/3", 0.5], ["Ni", "3j", 0.1007, 0.3913, 0], ["Ni", "3j", 0.3896, 0.2041, 0], ["Ni", "3k", 0.0408, 0.7566, 0.5], ["Ni", "3k", 0.5571, 0.1285, 0.5], ["As", "1e", "2/3", "1/3", 0], ["As", "3j", 0.0682, 0.6257, 0], ["As", "3k", 0.2665, 0.0344, 0.5]], "relaxed_in": "r²SCAN", "starting_structure": "a calculated one from the Materials Project"}, "values": {"mean_charges_e": {"Nd": 1.55, "Ni": 0.04, "As": -0.51}, "charges_of_unlike_sites_e": {"Ni1": -0.06, "Ni2": 0.03, "Ni3": -0.04, "Ni4": 0.24, "As1": -0.25, "As2": -0.54, "As3": -0.57}, "mean_basin_volumes_Å3": {"Nd": 17.9, "Ni": 11.7, "As": 16.6}}, "ground_state": {"method": "r²SCAN", "program": "our DFT code", "energy_above_hull_meV_per_atom": 3, "magnetic_order_without_4f_moments": "none"}, "run_times": {"this_property": ["Our DFT code, r²SCAN single point with Bader charges (21 atoms, 351 k-points): 57 s on 16 vCPUs (AMD EPYC)."]}}